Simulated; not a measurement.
{"formula": "TbVO4", "space_group": "I4_1/amd", "property": "relaxed structure and ground state", "method": {"name": "SCAN", "program": "VASP 6.6.1", "in_general": "The crystal is relaxed with density functional theory in VASP, a plane-wave PAW code, using SCAN, a meta-GGA functional, with spin. DFT starts from a learned potential's guess (PET-MAD or PET-OMat) where that lies near the starting structure, and from the starting structure too where the guess goes far. A few collinear magnetic orders are tried wherever a moment survives, and the relaxation keeps the starting symmetry unless such an order lowers it. All this is at 0 K, for perfectly ordered crystals, without zero-point energy, spin–orbit coupling, a Hubbard U or long-range dispersion forces. VASP gives the energies, forces and stresses, and our own optimiser moves the atoms and the cell, with the stress corrected for the finite cutoff.", "caveats": ["Holding 4f in the core can leave false steps in formation energy against La and Lu, which keep it in the valence. We haven't measured them in SCAN. A frozen 4f shell overstates the lanthanides' contraction. In our r²SCAN tests against measured cells, insulators' volumes were typically 2% too large with Pr or Nd and 1 to 2% too small with Dy to Tm, against 0.5% too large with Y, La or Lu.", "Tb's filled 4f level can really lie above the anions' bands, and narrow the gap greatly. Tb₂O₃'s measured optical gap is 3.8 eV (quoted by Gillen et al., arXiv:1208.0503), while in our test HSE06 gave 5.1 with that shell frozen.", "Our PAW files hold the 4f electrons of Tb in the core, as those of a trivalent ion, so its 4f moments and levels are left out unless a method treats that shell by name."]}, "notes": ["Tb is calculated as trivalent, with its 4f electrons held in the core, so their moment and levels are left out.", "Holding 4f in the core can leave false steps in formation energy against La and Lu, which keep it in the valence. We haven't measured them in SCAN. A frozen 4f shell overstates the lanthanides' contraction. In our r²SCAN tests against measured cells, insulators' volumes were typically 2% too large with Pr or Nd and 1 to 2% too small with Dy to Tm, against 0.5% too large with Y, La or Lu. Tb's filled 4f level can really lie above the anions' bands, and narrow the gap greatly. Tb₂O₃'s measured optical gap is 3.8 eV (quoted by Gillen et al., arXiv:1208.0503), while in our test HSE06 gave 5.1 with that shell frozen."], "values": {"volume_Å3_per_atom": 13.26, "density_g_per_cm3": 5.71, "formation_energy_eV_per_atom": -3.326, "band_gap_eV": 3.34, "least_direct_gap_eV": 3.34, "magnetic_order_without_4f_moments": "none"}, "structure": {"origin_choice": 2, "cell": {"a": 7.121, "c": 6.277}, "sites": [["Tb", "4a", 0, 0.75, 0.125], ["V", "4b", 0, 0.25, 0.375], ["O", "16h", 0, 0.066, 0.2015]], "relaxed_in": "SCAN", "starting_structure": "a measured one from the Crystallography Open Database", "before_relaxation": {"space_group": "I4_1/amd", "origin_choice": 2, "cell": {"a": 7.177, "c": 6.329}, "sites": [["Tb", "4a", 0, 0.75, 0.125], ["V", "4b", 0, 0.25, 0.375], ["O", "16h", 0, 0.065, 0.201]]}}, "measured": ["Measured at an unlisted temperature: a = 7.177 Å and c = 6.329 Å (Fuess and Kallel, Journal of Solid State Chemistry 5, 11, 1972; COD 1526059). The relaxed volume is 2.4% smaller. In the measured cell, the relaxed fractional coordinates put every atom within 0.01 Å of its measured place."], "notes_on_the_results": {"notes": ["Relaxed TbVO₄: space group I4_1/amd, 12 atoms in the primitive cell, 13.26 Å³ per atom, 5.71 g/cm³", "Neighbours: Tb has 8 O (4 at 2.30 and 4 at 2.43 Å) [distorted TbO₈ triangular dodecahedron]. V has 4 O at 1.70 Å [VO₄ tetrahedron, angles 101 to 114°]. O has 1 V at 1.70 Å and 2 Tb at 2.30 and 2.43 Å. The shortest Tb–V distance is 3.14 Å, Tb–Tb 3.89 Å and V–V 3.89 Å.", "Formation energy: −3.326 eV per atom, from hcp Tb (space group P6_3/mmc, with weak ferromagnetic 5d moments in SCAN), bcc V (space group Im-3m, ferromagnetic in SCAN, unlike the real metal) and O₂ molecules.", "Magnetism: no moments survive from a start with parallel spins. Tb's 4f moment is left out, since its 4f electrons are held in the core.", "Band gap (SCAN): 3.34 eV, direct, at Γ."]}, "run_times": {"this_calculation": ["VASP, SCAN single point, 2 runs (12 atoms): 5.9 min (5×5×5 k-mesh) and 8.9 min (3×3×3 k-mesh, spin-polarised, light settings) on 4 vCPUs (AMD EPYC).", "The learned potential PET-OMat, finite-difference Hessian to precondition DFT's relaxation (12 atoms): 8 s on 4 vCPUs (AMD EPYC).", "VASP, SCAN relaxation (12 atoms, 3×3×3 k-mesh, 3 steps): 5.0 min on 16 vCPUs (AMD EPYC).", "VASP, SCAN single point with band energies (12 atoms, 4×4×4 k-mesh, bands at 79 k-points): 5.3 min on 16 vCPUs (AMD EPYC).", "Together these used 3.8 vCPU-hours."]}}